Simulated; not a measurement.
{"formula": "Ba3Lu2MoO9", "space_group": "P-3m1", "property": "electric field gradients and quadrupole couplings", "method": {"name": "r²SCAN", "program": "dft", "known_error": "In our tests on 74 crystals, 83 quadrupole couplings of various elements lay typically 10% from the measured ones, and within 25% four times in five, though small ones can be far off."}, "notes": ["The gradients are for atoms at rest. Vzz is the tensor's principal value of largest size. A coupling is the size of eQVzz/h, for the isotope's tabulated quadrupole moment Q (Stone, IAEA, INDC(NDS)-0833, 2021). A site's number counts its element's sites in the structure's order.", "Spin–orbit coupling is left out, which can move the gradients at and beside Lu. In our tests it moved some heavy elements' by next to nothing, and Bi's in Bi₂Se₃ by over half.", "The remaining notes are on the crystal's structure and ground state.", "The gap in r²SCAN is typically 20 to 30% too narrow, by our tests."], "values": {"sites": {"Ba1": {"Vzz_1e21_V_per_m2": 4.21, "asymmetry": 0.0, "isotope": "137Ba", "quadrupole_coupling_size_MHz": 24.0, "highest_NQR_line_MHz": 12.0}, "Ba2": {"Vzz_1e21_V_per_m2": -2.38, "asymmetry": 0.0, "isotope": "137Ba", "quadrupole_coupling_size_MHz": 13.6, "highest_NQR_line_MHz": 6.78}, "Lu": {"Vzz_1e21_V_per_m2": 0.086, "asymmetry": 0.0, "isotope": "175Lu", "quadrupole_coupling_size_MHz": 7.27, "highest_NQR_line_MHz": 1.56}, "Mo": {"Vzz_1e21_V_per_m2": 1.45, "asymmetry": 0.0, "isotope": "95Mo", "quadrupole_coupling_size_MHz": 0.773, "highest_NQR_line_MHz": 0.232}, "O1": {"Vzz_1e21_V_per_m2": -2.6, "asymmetry": 0.12, "Vzz_axis": "at 12° to its shortest bond (to Lu)", "isotope": "17O", "quadrupole_coupling_size_MHz": 1.61, "highest_NQR_line_MHz": 0.481}, "O2": {"Vzz_1e21_V_per_m2": 0.57, "asymmetry": 0.11, "Vzz_axis": "at 27° to its shortest bond (to Mo)", "isotope": "17O", "quadrupole_coupling_size_MHz": 0.354, "highest_NQR_line_MHz": 0.106}}}, "structure": {"cell": {"a": 5.959, "c": 7.291}, "sites": [["Ba", "1a", 0, 0, 0], ["Ba", "2d", "1/3", "2/3", 0.3193], ["Lu", "2d", "1/3", "2/3", 0.8327], ["Mo", "1b", 0, 0, 0.5], ["O", "3e", 0.5, 0, 0], ["O", "6i", 0.1534, 0.8466, 0.6507]], "relaxed_in": "r²SCAN", "starting_structure": "a calculated one from the Materials Project"}, "ground_state": {"method": "r²SCAN", "program": "dft", "energy_above_hull_meV_per_atom": 0, "magnetic_order": "none"}, "notes_on_the_results": {"notes": ["By Löwdin's projections, O1's p orbital along the axis of Vzz holds 1.68 electrons, and the two across it 1.65 each on average; O2's p orbital along the axis of Vzz holds 1.63 electrons, and the two across it 1.65 each on average. These counts move charge from anions to cations, so they compare only between sites with like neighbours, and to about 0.03 electron. In our tests an imbalance of under 0.2 electron followed the gradient poorly."]}, "run_times": {"this_property": ["r²SCAN single point with electric field gradients (15 atoms, 240 k-points): 34 s on 4 vCPUs (Intel Xeon).", "r²SCAN single point (15 atoms, 240 k-points): 54 s on 4 vCPUs (Intel Xeon).", "Together these used 5.9 vCPU-minutes."]}}